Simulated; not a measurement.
{"formula": "Sn", "space_group": "Fd-3m", "property": "Raman spectrum", "method": {"name": "harmonic modes at Γ, from force constants by perturbation theory in r²SCAN", "program": "The DFT code, with our own scripts for the modes and their symmetries", "known_error": "In our tests on 8 metals, half of 23 measured Raman lines were met within 2.1%, but three were 13 to 15% off."}, "notes": ["The lines' areas aren't calculated.", "The k-points can move a metal's low modes far: in our tests a denser mesh raised one by half in one metal, and made a large imaginary one real in another.", "The values leave out spin–orbit coupling."], "caution": "Some of these results are doubtful; see the notes after them.", "values": {"lines_allowed_by_symmetry": 1, "strongest_line_cm-1": 188, "strongest_line_percent_of_area": null, "strongest_line_efficiency_1e-9_per_cm_per_sr": null, "total_efficiency_1e-9_per_cm_per_sr": null, "lines": [{"frequency_cm-1": 188, "symmetry": "T2g"}], "optical_modes_by_where_symmetry_allows_them": {"Raman": "T2g"}}, "structure": {"origin_choice": 2, "cell": {"a": 6.566}, "sites": [["Sn", "8a", 0.125, 0.125, 0.125]], "relaxed_in": "r²SCAN", "starting_structure": "a measured one from the Crystallography Open Database"}, "measured": ["The measured highest Raman-active phonon that isn't an LO mode is 198 cm⁻¹, at room temperature, by Raman spectroscopy, on a film (Vail et al., arXiv:1903.06723, 2019).", "A measured frequency includes anharmonicity, which a harmonic one leaves out, and a mode that the measurement doesn't see can lie higher."], "ground_state": {"method": "r²SCAN", "program": "dft", "energy_above_hull_meV_per_atom": 0, "magnetic_order": "none"}, "notes_on_the_results": {"notes": ["In r²SCAN the crystal has no gap, so any laser would be in resonance.", "A separate calculation of its harmonic spectrum, by frozen waves, found no imaginary mode at its own wavevectors.", "The remaining notes are on the crystal's structure and ground state.", "The ground state's bands, in r²SCAN, touch or overlap only slightly, and that functional can close a real gap."]}, "run_times": {"this_property": ["r²SCAN DFPT Γ-point phonons with their ground state (2 atoms, 14×14×14 k-mesh): 14 s on 16 vCPUs (Intel Xeon)."]}}